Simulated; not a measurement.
{"formula": "YPtSb", "space_group": "F-43m", "property": "relaxed structure and ground state", "method": {"name": "r²SCAN+rVV10", "program": "dft", "spin_orbit_shift_from": {"band gap": "r²SCAN+rVV10+SOC", "formation energy": "r²SCAN+rVV10+SOC"}, "in_general": "The crystal is relaxed with density functional theory in a plane-wave PAW code, using r²SCAN+rVV10, with spin. That is r²SCAN, a meta-GGA functional, with the nonlocal rVV10 term for dispersion forces. DFT starts from a learned potential's guess (PET-MAD or PET-OMat) where that lies near the starting structure, and from the starting structure too where the guess goes far. A few collinear magnetic orders are tried wherever a moment survives, and the relaxation keeps the starting symmetry unless such an order lowers it. All this is at 0 K, for perfectly ordered crystals, without zero-point energy, spin–orbit coupling or a Hubbard U."}, "values": {"volume_Å3_per_atom": 23.52, "density_g_per_cm3": 9.55, "formation_energy_eV_per_atom": -1.342, "cohesive_energy_eV_per_atom": 5.76, "band_gap_eV": 0.55, "least_direct_gap_eV": 0.55, "formation_energy_with_spin_orbit_eV_per_atom": -1.321, "band_gap_with_spin_orbit_eV": 0.34, "magnetic_order": "none"}, "structure": {"cell": {"a": 6.559}, "sites": [["Y", "4a", 0, 0, 0], ["Pt", "4c", 0.25, 0.25, 0.25], ["Sb", "4b", 0.5, 0.5, 0.5]], "relaxed_in": "r²SCAN+rVV10", "starting_structure": "a measured one from the Crystallography Open Database", "before_relaxation": {"space_group": "F-43m", "cell": {"a": 6.516}, "sites": [["Y", "4a", 0, 0, 0], ["Pt", "4c", 0.25, 0.25, 0.25], ["Sb", "4b", 0.5, 0.5, 0.5]]}}, "measured": ["Measured at an unlisted temperature: a = 6.516 Å (Proc. Rare Earth Res. Conf., 11th 2, 642, 1974; COD 1537831). The relaxed volume is 2.0% larger."], "notes_on_the_results": {"notes": ["Relaxed YPtSb: space group F-43m, 3 atoms in the primitive cell, 23.52 Å³ per atom, 9.55 g/cm³", "Neighbours: Y has 4 Pt at 2.84 Å and 6 Sb at 3.28 Å. Pt has 4 Sb at 2.84 Å and 4 Y at 2.84 Å. Sb has 4 Pt at 2.84 Å and 6 Y at 3.28 Å.", "Formation energy: −1.342 eV per atom, from hcp Y (space group P6_3/mmc, ferromagnetic in r²SCAN+rVV10, unlike the real metal; the moments lower it by about 40 meV per atom), fcc Pt (space group Fm-3m) and rhombohedral Sb (space group R-3m).", "Magnetism: no moments survive from a start with parallel spins.", "Band gap (r²SCAN+rVV10): 0.55 eV, direct, at Γ.", "Band gap in r²SCAN+rVV10, with spin–orbit coupling: 0.34 eV, against 0.55 eV without it. With it the gap is direct, or nearly so. The gaps alone don't show whether the coupling has inverted the bands.", "In r²SCAN+rVV10 the coupling raises the formation energy by 0.021 eV per atom, to −1.321."]}, "run_times": {"this_calculation": ["r²SCAN+rVV10 single point, 3 runs (3 atoms): from 4 s (6×6×6 k-mesh) to 8 s (8×8×8 k-mesh) on 4 vCPUs (Intel Xeon), summing to 18 s.", "r²SCAN+rVV10 relaxation (3 atoms, 7×7×7 k-mesh, 4 steps): 8 s on 4 vCPUs (Intel Xeon).", "r²SCAN+rVV10 single point with band energies, 2 runs (3 atoms, 7×7×7 k-mesh): 4 s (bands at 2 k-points) and 7 s (bands at 72 k-points) on 4 vCPUs (Intel Xeon).", "r²SCAN+rVV10+SOC single point with band energies, 2 runs (3 atoms, 6×6×6 k-mesh): 6 s (bands at 8 k-points) and 10 s (with a search for the band edges over many further k-points) on 4 vCPUs (Intel Xeon).", "Together these used 3.5 vCPU-minutes."]}}